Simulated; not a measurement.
{"formula": "La2Cu2O5", "space_group": "P4_2/m", "property": "Bader charges", "method": {"name": "r²SCAN+U (U = 3 eV on Cu), with Bader's analysis of the density", "program": "our DFT code", "known_error": "In our tests on over 100 crystals, our DFT code's and VASP's mean charges of an element differed by 0.01 e in the median, and by about 0.3 e at most, in perchlorates, where our DFT code's match a calculation with all the electrons."}, "notes": ["Sites are numbered by element in the order of the structure's list, and are given only where an element's atoms differ by 0.05 e or more.", "A Bader charge is not an oxidation state: in a salt it's usually smaller, and in an alloy it also counts how the atoms share the space.", "Our own script averages the atoms' charges, and gives any maximum of the density on a bond between two like atoms of a non-metal or metalloid to those atoms.", "The remaining notes are on the crystal's structure and ground state.", "In our tests on ten oxides and oxychlorides of divalent Cu, the gap in r²SCAN with a U missed measured ones by 0.4 eV on average, and was from 1.0 too narrow to 0.4 too wide.", "r²SCAN+U can choose the wrong magnetic order, or give one to a crystal that really has none."], "caution": "The crystal's structure or ground state is in some doubt; see the notes after the results.", "structure": {"cell": {"a": 6.641, "c": 5.558}, "sites": [["La", "4j", 0.1077, 0.268, 0], ["Cu", "4j", 0.4136, 0.6819, 0], ["O", "2e", 0, 0, 0.25], ["O", "8k", 0.2148, 0.5946, 0.2424]], "relaxed_in": "r²SCAN+U (U = 3 eV on Cu)", "starting_structure": "a calculated one from the Alexandria database"}, "values": {"mean_charges_e": {"La": 2.13, "Cu": 1.03, "O": -1.26}, "charges_of_unlike_sites_e": {"O1": -1.36, "O2": -1.24}, "mean_basin_volumes_Å3": {"La": 17.6, "Cu": 11.4, "O": 12.9}}, "ground_state": {"method": "r²SCAN+U", "program": "our DFT code", "energy_above_hull_meV_per_atom": 24, "magnetic_order": "antiferromagnetic"}, "notes_on_the_results": {"notes": ["The remaining notes are on the crystal's structure and ground state.", "Another structure of this formula, a measured one (COD 2005541) in space group Pbam, lies 6 meV per atom below the crystal."]}, "run_times": {"this_property": ["Our DFT code, r²SCAN+U single point with Bader charges (36 atoms, 96 k-points, spin-polarised): 78 s on 16 vCPUs (AMD EPYC)."]}}